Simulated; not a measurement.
{"formula": "HoPdTl", "space_group": "P-62m", "property": "plasma frequency and Fermi velocity", "method": {"name": "r²SCAN", "program": "Our DFT code and BoltzTraP2 26.3.1", "known_error": "In our tests on 28 metals, its plasma frequencies missed the measured ones by 13% in the median and were mostly too high, most of all in the magnets Fe and FeSn, at 1.7 and 2.6 times the measured."}, "notes": ["BoltzTraP2 interpolated the bands from 1525 irreducible k-points. The sums over the Fermi surface are at 300 K, without spin–orbit coupling. The plasma frequency is Drude's, unscreened. All electrons are taken to have one mean free path λ, which isn't calculated. Correlations that make electrons heavier are left out.", "The remaining notes are on the crystal's structure and ground state.", "Ho is calculated as trivalent, with its 4f electrons held in the core, so their moment and levels are left out. Its PAW file is pslibrary's, regenerated with an added f projector that was set by agreement with VASP.", "The ground state's values with spin–orbit coupling are our DFT code's without it, plus the changes that VASP finds in r²SCAN, since our DFT code can't add it with our PAW files that hold 4f electrons in the core."], "caution": "The crystal's structure or ground state is in some doubt; see the notes after the results.", "values": {"plasma_frequency_eV": 3.6, "rms_fermi_velocity_1e5_m_per_s": 3.71, "resistivity_times_mean_free_path_1e-16_ohm_m2": 17.9, "lowest_plasma_frequency_eV": 2.77, "highest_plasma_frequency_eV": 4.86, "resistivity_times_mean_free_path_along_best_axis_1e-16_ohm_m2": 9.72, "resistivity_times_mean_free_path_along_worst_axis_1e-16_ohm_m2": 30.8}, "structure": {"cell": {"a": 7.804, "c": 3.706}, "sites": [["Ho", "3f", 0.4017, 0, 0], ["Pd", "1a", 0, 0, 0], ["Pd", "2d", "1/3", "2/3", 0.5], ["Tl", "3g", 0.7302, 0, 0.5]], "relaxed_in": "r²SCAN", "starting_structure": "a measured one from the Crystallography Open Database"}, "ground_state": {"method": "r²SCAN", "program": "our DFT code", "energy_above_hull_meV_per_atom": 0, "magnetic_order_without_4f_moments": "none"}, "notes_on_the_results": {"notes": ["The plasma frequency is 2.77 eV in the ab plane and 4.86 along c, with a root mean square of 3.60. On their own k-mesh, these sums have 0.78 states per eV and atom at the Fermi level.", "The resistivity times λ is 30.8 × 10⁻¹⁶ Ω m² in the ab plane and 9.72 along c, with a harmonic mean of 17.9.", "The remaining notes are on the crystal's structure and ground state.", "Learned potentials relaxed some other structures of this formula and put them higher, and DFT didn't calculate them, so one may still be lower."]}, "run_times": {"this_property": ["Our DFT code, r²SCAN single point with band energies (9 atoms, 275 k-points, bands at 49 k-points): 18 s on 4 vCPUs (AMD EPYC).", "Our DFT code, r²SCAN single point with band energies, 8 runs (9 atoms, 275 k-points): from 15 s (bands at 120 k-points) to 59 s (bands at 1,525 k-points) on 16 vCPUs (AMD EPYC), summing to 3.7 min.", "BoltzTraP2, band interpolation and Boltzmann transport, 5 runs (9 atoms, 6 bands): from 6 s (49 irreducible k-points) to 22 s (1,525 irreducible k-points) on 4 vCPUs (Intel Xeon), summing to 50 s.", "Together these used 63 vCPU-minutes."]}}